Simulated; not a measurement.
{"formula": "C15H16N4O", "space_group": "P-1", "property": "Bader charges", "method": {"name": "r²SCAN+rVV10, with Bader's analysis of the density", "program": "our DFT code", "known_error": "In our tests on over 100 crystals, our DFT code's and VASP's mean charges of an element differed by 0.01 e in the median, and by about 0.3 e at most, in perchlorates, where our DFT code's match a calculation with all the electrons."}, "notes": ["Sites are numbered by element in the order of the structure's list, and are given only where an element's atoms differ by 0.05 e or more.", "A Bader charge is not an oxidation state: in a salt it's usually smaller, and in an alloy it also counts how the atoms share the space.", "Our own script averages the atoms' charges, and gives any maximum of the density on a bond between two like atoms of a non-metal or metalloid to those atoms.", "The remaining notes are on the crystal's structure and ground state.", "In a crystal of molecules, the gap in r²SCAN+rVV10 was typically 35 to 45% narrower than by G₀W₀ in our tests."], "values": {"mean_charges_e": {"C": 0.21, "H": 0.07, "O": -1.24, "N": -0.76}, "charges_of_unlike_sites_e": {"C1": -0.02, "C2": -0.01, "C3": -0.05, "C4": -0.03, "C5": 0.52, "C6": -0.02, "C7": 0.65, "C8": -0.02, "C9": -0.04, "C10": -0.03, "C11": 0.42, "C12": 0.0, "C13": -0.03, "C14": 0.36, "C15": 1.46, "H1": 0.11, "H2": 0.05, "H3": 0.02, "H4": 0.02, "H5": 0.04, "H6": 0.08, "H7": 0.03, "H8": 0.01, "H9": 0.08, "H10": 0.05, "H11": 0.08, "H12": 0.0, "H13": 0.04, "H14": 0.0, "H15": 0.04, "H16": 0.52, "N1": -0.7, "N2": -0.71, "N3": -0.81, "N4": -0.84}, "mean_basin_volumes_Å3": {"C": 9.6, "H": 6.4, "O": 16.8, "N": 12.9}}, "structure": {"cell": {"a": 6.221, "b": 8.366, "c": 13.401, "alpha": 102.95, "beta": 94.24, "gamma": 107.06}, "sites": [["C", "2i", 0.0517, 0.1567, 0.4121], ["C", "2i", 0.0801, 0.875, 0.3353], ["C", "2i", 0.1231, 0.1642, 0.7309], ["C", "2i", 0.1509, 0.8825, 0.6538], ["C", "2i", 0.1584, 0.6059, 0.1355], ["C", "2i", 0.1664, 0.0367, 0.407], ["C", "2i", 0.198, 0.746, 0.3343], ["C", "2i", 0.2189, 0.6303, 0.2424], ["C", "2i", 0.238, 0.0434, 0.7249], ["C", "2i", 0.2873, 0.1216, 0.1633], ["C", "2i", 0.3263, 0.506, 0.2488], ["C", "2i", 0.3254, 0.1978, 0.9946], ["C", "2i", 0.3424, 0.6767, 0.8643], ["C", "2i", 0.3986, 0.2632, 0.1113], ["C", "2i", 0.4262, 0.5006, 0.3479], ["H", "2i", 0.0709, 0.6719, 0.0949], ["H", "2i", 0.1173, 0.2807, 0.4691], ["H", "2i", 0.1027, 0.091, 0.1517], ["H", "2i", 0.1409, 0.1547, 0.9741], ["H", "2i", 0.1943, 0.2908, 0.785], ["H", "2i", 0.2423, 0.7896, 0.6485], ["H", "2i", 0.2699, 0.5817, 0.9067], ["H", "2i", 0.2807, 0.7868, 0.8891], ["H", "2i", 0.3231, 0.065, 0.4586], ["H", "2i", 0.2845, 0.6218, 0.7815], ["H", "2i", 0.3483, 0.1596, 0.246], ["H", "2i", 0.3275, 0.0047, 0.1284], ["H", "2i", 0.3977, 0.076, 0.7751], ["H", "2i", 0.3848, 0.0873, 0.9677], ["H", "2i", 0.3999, 0.2961, 0.9548], ["H", "2i", 0.4401, 0.6178, 0.5018], ["O", "2i", 0.4654, 0.5948, 0.6323], ["N", "2i", 0.2179, 0.4763, 0.0817], ["N", "2i", 0.2843, 0.739, 0.4246], ["N", "2i", 0.3195, 0.415, 0.1499], ["N", "2i", 0.3912, 0.6218, 0.4273]], "relaxed_in": "r²SCAN+rVV10", "starting_structure": "a measured one from the Crystallography Open Database"}, "ground_state": {"method": "r²SCAN+rVV10", "program": "our DFT code", "energy_above_hull_meV_per_atom": 197, "magnetic_order": "none"}, "notes_on_the_results": {"notes": ["The basins leave out 2% of the cell, where the density is under 0.001 electrons per bohr³.", "The remaining notes are on the crystal's structure and ground state.", "Its volume ends 6% smaller than in the measured structure from which it began. The calculation leaves out thermal and zero-point expansion."]}, "run_times": {"this_property": ["Our DFT code, r²SCAN+rVV10 single point with Bader charges (72 atoms, 80 k-points): 57 s on 16 vCPUs (AMD EPYC)."]}}